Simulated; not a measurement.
{"material": "amorphous Mg₀.₈Sc₀.₂O₁.₁ on GaN", "family": "amorphous insulators on GaN and silicon carbide", "design": {"channel": "GaN", "host": "Mg", "guest": "Sc", "share": 0.2, "nitrogen": 0}, "what": "one cell of amorphous Mg₀.₈Sc₀.₂O₁.₁", "formula": "Mg48Sc12O66", "method": "Quenched from the melt with the learned potential PET-MAD, which also gave the vibrations, and relaxed with its cell in r²SCAN (our DFT code). The gap with vibrations is from one snapshot, so its difference from the gap at rest is noisy. A gap is at Γ. It passes over one filled level for every 20 anions, and up to as many empty ones that are spread over fewer than ten atoms. The optical permittivity is from r²SCAN in VASP.", "check_against_measurements": {"summary": "Barriers for holes were compared with 18 photoemission values from three groups, mostly of simple oxides on GaN. A change of insulator within one group's values was 0.63 eV off, against 1.03 eV for predicting no change, but among the metal oxides alone it was hardly better than predicting no change. Barriers for electrons failed the same check (1.6 eV off, no better than no change), and oxynitrides, the interface's own dipole and the other properties are unchecked.", "properties": {"barrier for holes": {"bar": "missed, with an error in a change of 0.63 eV, where 0.5 was allowed and predicting no change gives 1.03", "least_change_taken_as_resolved": "0.65 eV"}}, "failed": {"barrier for electrons": "an error in a change of 1.63 eV, against a bar of 0.50 and 1.60 for predicting no change"}}, "known_limit": "Against 12 measured cases on GaN and SiC, ten of this method's conduction edges were within about 0.8 eV, as often high as low. MgO's was about 3 eV too low, and that of an oxide of Al and Ti 1.5 eV too high. So a change in the barrier for electrons between insulators was no better than predicting none.", "caveats": ["By our own rule, a cell is partly crystallised if its cations' strongest Bragg peak is over half a perfect crystal's. Glassy ones have 0.15 to 0.4 of it, and some lie between.", "The hybrid's gaps of these glasses can miss those of real films by about 2 eV either way. Silica's is 9.9 eV against a measured 8.9 (Afanas'ev and Stesmans, 2000), and MgO's barriers on GaN are 2.3 eV for holes and 0.1 for electrons, against a measured 1.2 and 2.8 (Supardan and colleagues, 2019)."], "quench_ps": 14.4, "partly_crystallised": false, "density_g_cm3": 3.07, "optical_permittivity_zz": 3.159, "gap_ev": {"r2scan": 3.832, "hse06": 4.771, "dielectric_dependent_pbe0": 6.118, "dielectric_dependent_pbe0_with_vibrations": 5.923}, "cations": {"Mg": {"anions_around": 4.542, "median_bond_angstrom": 2.015}, "Sc": {"anions_around": 5.417, "median_bond_angstrom": 2.074}}, "largest_force_left_ev_angstrom": 0.049, "structure_from_learned_potential": {"lattice_angstrom": [[11.431, 0.0, 0.0], [0.0, 11.431, 0.0], [0.0, 0.0, 11.431]], "sites_fractional": [["Mg", 0.1942, 0.9906, 0.3704], ["Mg", 0.0414, 0.2441, 0.0506], ["O", 0.4343, 0.8638, 0.8571], ["O", 0.8283, 0.7445, 0.8265], ["Mg", 0.3751, 0.9265, 0.9973], ["Mg", 0.9233, 0.1541, 0.7503], ["O", 0.2753, 0.6849, 0.7622], ["Mg", 0.6958, 0.0604, 0.805], ["Mg", 0.6944, 0.4335, 0.519], ["O", 0.1911, 0.1636, 0.4179], ["O", 0.1628, 0.1754, 0.1536], ["O", 0.1952, 0.8629, 0.2427], ["Mg", 0.6659, 0.9821, 0.5569], ["O", 0.176, 0.7144, 0.5301], ["Mg", 0.8946, 0.5922, 0.7734], ["O", 0.5694, 0.4832, 0.4057], ["Mg", 0.4901, 0.0666, 0.2523], ["O", 0.9467, 0.0963, 0.5853], ["Mg", 0.3867, 0.8604, 0.2447], ["Sc", 0.3394, 0.6787, 0.9228], ["O", 0.5547, 0.9069, 0.2264], ["O", 0.605, 0.8315, 0.4855], ["Mg", 0.569, 0.7357, 0.1279], ["O", 0.016, 0.0134, 0.3132], ["O", 0.5749, 0.6956, 0.754], ["O", 0.6422, 0.5813, 0.0718], ["O", 0.7399, 0.1878, 0.6921], ["Mg", 0.8932, 0.3862, 0.3362], ["Mg", 0.9095, 0.866, 0.7387], ["Sc", 0.8119, 0.2027, 0.5107], ["Sc", 0.4068, 0.4782, 0.2837], ["Mg", 0.1385, 0.4504, 0.1982], ["O", 0.391, 0.7702, 0.0887], ["O", 0.1145, 0.9437, 0.5123], ["O", 0.3978, 0.5227, 0.9512], ["Mg", 0.1145, 0.1252, 0.5712], ["Mg", 0.458, 0.9866, 0.7266], ["Sc", 0.824, 0.7647, 0.9961], ["O", 0.6518, 0.1458, 0.2112], ["Mg", 0.2976, 0.3843, 0.9793], ["Sc", 0.5601, 0.2224, 0.6366], ["O", 0.3116, 0.4562, 0.4318], ["Mg", 0.1197, 0.6461, 0.6965], ["Mg", 0.4484, 0.4385, 0.5482], ["Mg", 0.2364, 0.7085, 0.1596], ["O", 0.5935, 0.4016, 0.6617], ["O", 0.8521, 0.825, 0.5787], ["Mg", 0.1806, 0.1102, 0.8661], ["O", 0.9283, 0.3257, 0.7664], ["Mg", 0.3766, 0.1526, 0.4571], ["O", 0.1764, 0.6964, 0.0001], ["Mg", 0.5985, 0.8221, 0.8565], ["O", 0.8538, 0.3733, 0.5155], ["Sc", 0.0511, 0.1864, 0.2951], ["O", 0.9658, 0.8796, 0.0288], ["O", 0.7111, 0.6134, 0.5614], ["Sc", 0.5636, 0.6588, 0.4393], ["O", 0.7057, 0.092, 0.9785], ["Mg", 0.7567, 0.3391, 0.796], ["O", 0.2979, 0.4126, 0.1673], ["Mg", 0.6905, 0.7686, 0.6447], ["O", 0.8445, 0.5517, 0.3478], ["O", 0.7994, 0.4009, 0.1721], ["O", 0.6423, 0.9231, 0.7181], ["Mg", 0.4561, 0.9166, 0.4897], ["Mg", 0.9814, 0.4028, 0.6207], ["O", 0.3876, 0.6693, 0.3202], ["Mg", 0.6609, 0.9802, 0.1054], ["Mg", 0.5287, 0.4343, 0.0302], ["O", 0.4287, 0.2799, 0.0192], ["O", 0.7729, 0.0136, 0.4292], ["Sc", 0.8924, 0.0448, 0.9849], ["O", 0.1144, 0.6185, 0.2439], ["O", 0.3725, 0.8728, 0.623], ["O", 0.9481, 0.7754, 0.3497], ["O", 0.6735, 0.3339, 0.961], ["O", 0.3669, 0.9846, 0.3699], ["O", 0.5267, 0.1325, 0.7938], ["O", 0.0729, 0.8205, 0.7569], ["O", 0.0178, 0.1487, 0.9099], ["O", 0.8612, 0.007, 0.8165], ["O", 0.2098, 0.969, 0.9613], ["Mg", 0.9416, 0.6315, 0.235], ["Mg", 0.266, 0.257, 0.6969], ["O", 0.3746, 0.0373, 0.1277], ["Mg", 0.3401, 0.2302, 0.1594], ["Mg", 0.1894, 0.3411, 0.4482], ["Mg", 0.9631, 0.8898, 0.2092], ["O", 0.6504, 0.6949, 0.285], ["O", 0.1268, 0.3104, 0.6044], ["O", 0.4427, 0.6135, 0.5634], ["Mg", 0.303, 0.6231, 0.4698], ["Mg", 0.1072, 0.8378, 0.9262], ["O", 0.2193, 0.2865, 0.8567], ["O", 0.969, 0.5804, 0.6126], ["O", 0.0669, 0.3645, 0.3239], ["O", 0.0859, 0.4098, 0.0316], ["O", 0.9053, 0.1635, 0.1216], ["Sc", 0.6844, 0.5229, 0.2368], ["O", 0.0514, 0.5444, 0.8241], ["Sc", 0.9366, 0.9483, 0.4742], ["Sc", 0.8714, 0.6564, 0.4922], ["Mg", 0.1172, 0.7496, 0.3715], ["Mg", 0.6316, 0.5454, 0.7382], ["O", 0.662, 0.8315, 0.0115], ["O", 0.885, 0.2152, 0.3515], ["Mg", 0.2043, 0.0119, 0.1249], ["O", 0.5118, 0.0644, 0.5565], ["Mg", 0.0701, 0.374, 0.8501], ["O", 0.3928, 0.2767, 0.5857], ["Mg", 0.8101, 0.0875, 0.2697], ["Mg", 0.7476, 0.248, 0.098], ["Mg", 0.0556, 0.5759, 0.9898], ["Mg", 0.4215, 0.7249, 0.6903], ["O", 0.7658, 0.5054, 0.8319], ["O", 0.6473, 0.2596, 0.4731], ["O", 0.5494, 0.4112, 0.2013], ["O", 0.9021, 0.621, 0.0643], ["O", 0.4281, 0.2188, 0.3092], ["Mg", 0.7725, 0.4875, 0.0065], ["O", 0.2209, 0.078, 0.7001], ["Mg", 0.5556, 0.2028, 0.9454], ["O", 0.799, 0.9297, 0.195], ["Mg", 0.6922, 0.8627, 0.3239], ["Mg", 0.5866, 0.2791, 0.3116], ["Sc", 0.2008, 0.8731, 0.6446]]}, "structure_after_r2scan": {"lattice_angstrom": [[11.408, 0.049, -0.063], [0.049, 11.36, -0.124], [-0.063, -0.124, 11.531]], "sites_fractional": [["Mg", 0.195, 0.9851, 0.3738], ["Mg", 0.0316, 0.2421, 0.0629], ["O", 0.4146, 0.8699, 0.8482], ["O", 0.8375, 0.7373, 0.8112], ["Mg", 0.3671, 0.9293, 0.9954], ["Mg", 0.9173, 0.1639, 0.7472], ["O", 0.2808, 0.6703, 0.7438], ["Mg", 0.6969, 0.0548, 0.7989], ["Mg", 0.6995, 0.4386, 0.539], ["O", 0.1959, 0.1624, 0.4242], ["O", 0.1601, 0.1819, 0.1611], ["O", 0.1968, 0.8626, 0.2272], ["Mg", 0.6672, 0.9696, 0.561], ["O", 0.1703, 0.7122, 0.4938], ["Mg", 0.8876, 0.568, 0.7793], ["O", 0.5843, 0.4831, 0.4117], ["Mg", 0.4872, 0.0635, 0.2493], ["O", 0.954, 0.108, 0.5851], ["Mg", 0.386, 0.8512, 0.2401], ["Sc", 0.3516, 0.6809, 0.905], ["O", 0.5522, 0.9028, 0.2152], ["O", 0.6003, 0.8385, 0.472], ["Mg", 0.5731, 0.7334, 0.1219], ["O", 0.0219, 0.0123, 0.3132], ["O", 0.5629, 0.689, 0.7698], ["O", 0.6355, 0.5717, 0.0806], ["O", 0.7387, 0.1875, 0.6942], ["Mg", 0.8952, 0.389, 0.344], ["Mg", 0.9199, 0.8648, 0.7335], ["Sc", 0.8104, 0.2003, 0.5102], ["Sc", 0.4008, 0.4824, 0.2741], ["Mg", 0.1335, 0.4426, 0.1963], ["O", 0.3976, 0.768, 0.0728], ["O", 0.1198, 0.9526, 0.5217], ["O", 0.4304, 0.5178, 0.921], ["Mg", 0.127, 0.1251, 0.5819], ["Mg", 0.4056, 0.0105, 0.7234], ["Sc", 0.823, 0.764, 0.98], ["O", 0.6505, 0.1442, 0.2128], ["Mg", 0.316, 0.3907, 0.969], ["Sc", 0.5591, 0.2222, 0.6386], ["O", 0.3182, 0.4574, 0.4238], ["Mg", 0.1133, 0.6343, 0.738], ["Mg", 0.4567, 0.444, 0.5403], ["Mg", 0.2481, 0.698, 0.1425], ["O", 0.5944, 0.4066, 0.6784], ["O", 0.8742, 0.8262, 0.5728], ["Mg", 0.1811, 0.1246, 0.8703], ["O", 0.9182, 0.3409, 0.7649], ["Mg", 0.3781, 0.1553, 0.4558], ["O", 0.189, 0.6933, 0.9814], ["Mg", 0.5797, 0.8372, 0.8531], ["O", 0.8552, 0.3737, 0.5176], ["Sc", 0.0561, 0.188, 0.3069], ["O", 0.961, 0.8803, 0.0211], ["O", 0.7308, 0.622, 0.5631], ["Sc", 0.5945, 0.661, 0.4538], ["O", 0.7058, 0.0811, 0.9741], ["Mg", 0.7455, 0.3463, 0.7966], ["O", 0.2958, 0.4243, 0.1489], ["Mg", 0.7099, 0.7413, 0.6883], ["O", 0.849, 0.5569, 0.3532], ["O", 0.798, 0.3995, 0.18], ["O", 0.6576, 0.9076, 0.7186], ["Mg", 0.4519, 0.9179, 0.4898], ["Mg", 0.9863, 0.3995, 0.6202], ["O", 0.3517, 0.6661, 0.2902], ["Mg", 0.6631, 0.9762, 0.1038], ["Mg", 0.5384, 0.425, 0.0396], ["O", 0.4345, 0.2792, 0.018], ["O", 0.7755, 0.0185, 0.4364], ["Sc", 0.8933, 0.0468, 0.9768], ["O", 0.1022, 0.6162, 0.2024], ["O", 0.3604, 0.8725, 0.6152], ["O", 0.957, 0.7758, 0.3404], ["O", 0.6753, 0.3273, 0.9654], ["O", 0.3672, 0.9799, 0.3638], ["O", 0.5248, 0.1278, 0.7921], ["O", 0.0814, 0.8132, 0.7578], ["O", 0.0143, 0.167, 0.9084], ["O", 0.8694, 0.0094, 0.8094], ["O", 0.2007, 0.9799, 0.9639], ["Mg", 0.9295, 0.6346, 0.232], ["Mg", 0.271, 0.2755, 0.7036], ["O", 0.3732, 0.0452, 0.1215], ["Mg", 0.3424, 0.2295, 0.1536], ["Mg", 0.198, 0.3431, 0.4551], ["Mg", 0.9619, 0.8903, 0.2051], ["O", 0.645, 0.6925, 0.2865], ["O", 0.1333, 0.3141, 0.6071], ["O", 0.4495, 0.6258, 0.5452], ["Mg", 0.3078, 0.6268, 0.4546], ["Mg", 0.11, 0.8412, 0.9256], ["O", 0.2165, 0.3039, 0.8619], ["O", 0.9806, 0.5767, 0.6268], ["O", 0.0724, 0.3683, 0.3327], ["O", 0.0545, 0.4071, 0.0462], ["O", 0.8996, 0.1544, 0.1218], ["Sc", 0.6814, 0.5194, 0.2465], ["O", 0.0396, 0.5425, 0.852], ["Sc", 0.9434, 0.9521, 0.4725], ["Sc", 0.8947, 0.659, 0.4984], ["Mg", 0.1248, 0.7383, 0.3339], ["Mg", 0.5794, 0.528, 0.8099], ["O", 0.6608, 0.827, 0.0017], ["O", 0.8864, 0.2157, 0.3522], ["Mg", 0.2028, 0.0167, 0.1288], ["O", 0.5068, 0.0649, 0.5586], ["Mg", 0.0544, 0.3709, 0.8704], ["O", 0.3939, 0.2867, 0.5849], ["Mg", 0.81, 0.0857, 0.2713], ["Mg", 0.7471, 0.2462, 0.1049], ["Mg", 0.0535, 0.5807, 0.0155], ["Mg", 0.4257, 0.729, 0.6785], ["O", 0.7486, 0.5121, 0.8501], ["O", 0.6434, 0.2609, 0.4818], ["O", 0.5449, 0.4071, 0.2085], ["O", 0.8882, 0.6285, 0.0652], ["O", 0.4253, 0.2186, 0.3082], ["Mg", 0.7762, 0.4879, 0.0186], ["O", 0.2457, 0.0996, 0.7124], ["Mg", 0.5588, 0.1943, 0.9448], ["O", 0.7963, 0.9253, 0.2003], ["Mg", 0.6862, 0.863, 0.3201], ["Mg", 0.5845, 0.2781, 0.3195], ["Sc", 0.1924, 0.8339, 0.6215]]}, "run_times": ["r²SCAN and HSE06 on the channel's crystal in our DFT code (4 atoms): 11 s on 16 vCPUs (Intel Xeon).", "melt, quench and vibrations of the glass with PET-MAD, 6 runs (126 atoms): 2,825 to 3,053 s each on 4 vCPUs (AMD EPYC).", "r²SCAN relaxation of the glass in our DFT code, 6 runs (126 atoms): 140 to 353 s each on 16 vCPUs (AMD EPYC, Intel Xeon).", "levels of the glass in our DFT code, once with HSE06 and twice with dielectric-dependent PBE0, 6 runs (126 atoms): 405 to 973 s each on 16 vCPUs (AMD EPYC, Intel Xeon).", "melt and quench of the insulator on the channel with PET-MAD, 10 runs (303 atoms): 1,013 to 1,611 s each on 16 vCPUs (AMD EPYC, Intel Xeon).", "r²SCAN relaxation of the stack in our DFT code, 10 runs (393 atoms): 313 to 518 s each on 16 vCPUs (AMD EPYC, Intel Xeon)."]}